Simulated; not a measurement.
{"formula": "NiAlCr4S8", "space_group": "F-43m", "property": "band gap and magnetic moments under pressure", "method": {"name": "r²SCAN, from cells of slightly less and more volume with the shape and atoms relaxed, at 0 K", "program": "dft", "known_error": "In our tests of r²SCAN on nine mostly stiff crystals without moments, the gap's dE/d ln V was on average 1.0 eV from the measured one and its dE/dP 7 meV per GPa, though a soft crystal's error per GPa can be many times that, and those tests say nothing of a magnet's slopes."}, "notes": ["The remaining notes are on the crystal's structure and ground state.", "r²SCAN's large moments can open a gap in a chalcogenide or pnictide of Fe, Co or Ni that is really a metal, as FeSe is, though a real gap may also be over twice as wide.", "r²SCAN can choose the wrong magnetic order, or give one to a crystal that really has none."], "caution": "Some of these results are doubtful; see the notes after them.", "structure": {"cell": {"a": 9.886}, "sites": [["Ni", "4a", 0, 0, 0], ["Al", "4c", 0.25, 0.25, 0.25], ["Cr", "16e", 0.6303, 0.6303, 0.6303], ["S", "16e", 0.3828, 0.3828, 0.3828], ["S", "16e", 0.8699, 0.8699, 0.8699]], "relaxed_in": "r²SCAN", "starting_structure": "a guess, made by putting other elements into another crystal's structure, and relaxing or resizing it with learned potentials"}, "values": {"gap_slope_with_pressure_meV_per_GPa": -6.9, "gap_slope_with_log_volume_eV": 0.65, "least_direct_gap_slope_with_log_volume_eV": 1.5, "log_moment_slope_with_log_volume": 0.57, "hydrostatic_bulk_modulus_GPa": 94.4}, "ground_state": {"method": "r²SCAN", "program": "dft", "energy_above_hull_meV_per_atom": 0, "band_gap_eV": 0.77, "magnetic_order": "antiferromagnetic"}, "notes_on_the_results": {"notes": ["With 2% less and more volume (steps of 0.02 in ln V), and the shape and atoms relaxed, in the same magnetic order, the pressure changes by +1.96 and −1.81 GPa, which is a bulk modulus of 94.4 GPa.", "The r²SCAN gap changes by −15 meV when squeezed and by +11 meV when stretched, so dE/d ln V is 0.65 eV and dE/dP is −6.9 meV per GPa.", "The least direct gap changes by −33 meV when squeezed and by +27 meV when stretched, so its dE/d ln V is 1.50 eV and its dE/dP is −15.9 meV per GPa.", "The integral of the spin density's size, which is 1.02 μB per atom, changes by −1.16% when squeezed and by +1.12% when stretched, so d ln m/d ln V is 0.57.", "A slope of under 1 eV in the volume is within the method's error, so even its sign is unsure.", "The remaining notes are on the crystal's structure and ground state.", "In its magnetic order, a distortion strains the crystal by up to 1.9% and shifts atoms by up to 0.08 Å, which is averaged out in the structure that is given."]}, "run_times": {"this_property": ["r²SCAN relaxation in a fixed cell, 5 runs (28 atoms, 96 k-points, spin-polarised): from 37 s (2 steps) to 62 s (4 steps) on 16 vCPUs (AMD EPYC), summing to 4.0 min.", "r²SCAN single point with band energies, 3 runs (28 atoms, 96 k-points, bands at 22 k-points, spin-polarised): 33 to 42 s each on 16 vCPUs (AMD EPYC), summing to 1.8 min.", "Together these used 93 vCPU-minutes."]}}